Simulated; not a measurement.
{"formula": "C13H11CuNO4", "space_group": "Cc", "property": "relaxed structure and formation energy", "method": {"name": "r²SCAN+rVV10", "program": "dft", "known_error": "On molecular and organic crystals with hydrogen in our tests, none with a Hubbard U, it put 14 formation energies 0.1 eV per atom below their measured enthalpies, and made volumes 5% too small, on average. Its competing phases and elements may have used any of our builds. Put on one zero, their energies agreed within 0.13 meV per atom in nine of ten, but about one magnetic run in fifty ended in another state."}, "notes": ["The hull is built from a list of measured and predicted phases of these elements, in the same method. Most of those were relaxed by a learned potential and then loosely by DFT, which in a few left the potential's cell as it was.", "In our tests the cohesive energies of 22 transition metals missed by 0.4 eV per atom on average, and a compound carries its elements' errors in proportion.", "The formation energy leaves out zero-point energy, which matters with so much hydrogen.", "The cohesive energy is relative to free atoms, and not to free molecules.", "An organic compound can lie far above the hull and still keep, since its bonds change only over high barriers.", "The groups are judged by their atoms' distances, and leave out bonds to metals.", "A label such as H1 counts that element's sites, in the structure's order.", "The formation energy is relative to N₂ molecules, H₂ molecules, fcc Cu, graphite and O₂ molecules.", "Our list of phases has no other structure of this formula, so none was compared.", "r²SCAN binds monovalent Cu in oxides too weakly against divalent Cu and the metal, by about 0.1 eV for each Cu atom in our test against measurement. So it makes Cu₂O unstable against CuO and Cu, though the real one is stable.", "Without a U, the gap in r²SCAN+rVV10 of a compound with moments on an open d shell can be several times too narrow.", "r²SCAN+rVV10 can choose the wrong magnetic order, or give one to a crystal that really has none."], "caution": "Some of these results are doubtful; see the notes after them.", "structure": {"cell": {"a": 6.929, "b": 28.606, "c": 5.687, "beta": 101.71}, "sites": [["N", "4a", -0.0037, 0.0837, 0.0189], ["H", "4a", 0.0577, 0.4073, 0.0952], ["H", "4a", 0.0735, 0.4783, 0.848], ["H", "4a", 0.2548, 0.2091, 0.0646], ["H", "4a", 0.1989, 0.2628, 0.7545], ["H", "4a", 0.2208, 0.4457, 0.527], ["H", "4a", 0.2763, 0.3167, 0.09], ["H", "4a", 0.2755, 0.3947, 0.7036], ["H", "4a", 0.3334, 0.3659, 0.3201], ["H", "4a", 0.4277, 0.0214, 0.8034], ["H", "4a", 0.4351, 0.2481, 0.4899], ["H", "4a", 0.472, 0.1521, 0.2732], ["Cu", "4a", 0.2202, 0.0461, 0.1293], ["C", "4a", 0.0621, 0.1622, 0.5223], ["C", "4a", 0.1124, 0.1274, 0.7089], ["C", "4a", 0.1488, 0.2037, 0.1786], ["C", "4a", 0.1958, 0.1711, 0.3666], ["C", "4a", 0.295, 0.1036, 0.7362], ["C", "4a", 0.3391, 0.2812, 0.7877], ["C", "4a", 0.3392, 0.4266, 0.6447], ["C", "4a", 0.375, 0.1457, 0.3978], ["C", "4a", 0.3834, 0.3122, 0.9771], ["C", "4a", 0.4236, 0.1133, 0.5751], ["C", "4a", 0.4136, 0.4577, 0.8607], ["C", "4a", 0.4724, 0.2727, 0.6368], ["C", "4a", 0.4732, 0.3847, 0.3537], ["O", "4a", 0.0905, 0.0269, 0.388], ["O", "4a", 0.3003, 0.4667, 0.9981], ["O", "4a", 0.3559, 0.0722, 0.8991], ["O", "4a", 0.4568, 0.0088, 0.2356]], "relaxed_in": "r²SCAN+rVV10", "before_relaxation": {"source": "a measured one from the Crystallography Open Database", "space_group": "Cc", "cell": {"a": 7.043, "b": 28.741, "c": 5.94, "beta": 103.06}, "sites": [["N", "4a", 0, 0.0835, 0], ["H", "4a", 0.032, 0.4038, 0.0959], ["H", "4a", 0.0684, 0.4765, 0.8101], ["H", "4a", 0.2222, 0.2073, 0.0982], ["H", "4a", 0.2258, 0.2643, 0.7856], ["H", "4a", 0.2352, 0.4387, 0.5226], ["H", "4a", 0.2998, 0.3166, 0.0837], ["H", "4a", 0.31, 0.3964, 0.6862], ["H", "4a", 0.3624, 0.3677, 0.3195], ["H", "4a", 0.4157, 0.0148, 0.8181], ["H", "4a", 0.4362, 0.2523, 0.5416], ["H", "4a", 0.4475, 0.1492, 0.3098], ["Cu", "4a", 0.2207, 0.0444, 0.1042], ["C", "4a", 0.0619, 0.1615, 0.5264], ["C", "4a", 0.1126, 0.1265, 0.7061], ["C", "4a", 0.1382, 0.2023, 0.1962], ["C", "4a", 0.1891, 0.1699, 0.3782], ["C", "4a", 0.2911, 0.1028, 0.7312], ["C", "4a", 0.3418, 0.281, 0.8091], ["C", "4a", 0.3487, 0.4255, 0.6267], ["C", "4a", 0.3648, 0.144, 0.4092], ["C", "4a", 0.3858, 0.3124, 0.9875], ["C", "4a", 0.4149, 0.1122, 0.5787], ["C", "4a", 0.4204, 0.4586, 0.824], ["C", "4a", 0.4683, 0.2736, 0.6622], ["C", "4a", 0.4772, 0.3849, 0.3446], ["O", "4a", 0.0938, 0.0255, 0.3496], ["O", "4a", 0.3094, 0.4679, 0.952], ["O", "4a", 0.3533, 0.0712, 0.8886], ["O", "4a", 0.4554, 0.0081, 0.2196]]}}, "values": {"formation_energy_eV_per_atom": -0.286, "energy_above_hull_meV_per_atom": 192, "cohesive_energy_eV_per_atom": 5.16, "band_gap_eV": 1.9, "gap_is_direct": false, "least_direct_gap_eV": 2.0, "density_g_per_cm3": 1.86, "volume_Å3_per_atom": 9.2, "magnetic_order": "ferromagnetic", "kind_of_order_is_decided_in_this_method": false, "net_moment_μB_per_formula_unit": 1.0, "covalent_groups_of_non_metals_per_formula_unit": {"C13H9NO3": 1, "H2O": 1}, "dimensions_of_bonding": 0, "is_polar": true, "nearest_neighbours_Å": {"H–O": 0.99, "H–C": 1.08, "C–O": 1.24, "N–C": 1.29, "C–C": 1.36, "N–Cu": 1.89}, "neighbours": {"N": "2 C at 1.29 and 1.45 Å (120° apart) and 1 Cu at 1.89 Å", "H1, H3, H4, H5, H6, H7, H8, H10 and H11": "1 C at 1.08 to 1.10 Å", "H2 and H9": "1 O at 0.99 Å, facing 1 O at 1.66 Å (O–H···O 165 to 174°)", "Cu": "1 N at 1.89 Å and 4 O (1 at 1.91, 2 at 1.95 and 1 at 2.56 Å)", "C1, C2 and C4": "3 C at 1.41 to 1.45 Å", "C3, C6, C8, C9, C10 and C12": "1 H at 1.08 to 1.09 Å and 2 C at 1.36 to 1.43 Å (C–C–C 119 to 121°)", "C5": "1 O at 1.30 Å and 2 C at 1.42 and 1.43 Å", "C7": "2 H at 1.09 and 1.10 Å (108° apart), 1 N at 1.45 Å and 1 C at 1.52 Å (N–C–C 111°)", "C11": "2 O at 1.24 and 1.28 Å (124° apart) and 1 C at 1.52 Å", "C13": "1 H at 1.09 Å, 1 N at 1.29 Å and 1 C at 1.43 Å (N–C–C 126°)", "O1": "1 C at 1.28 Å and 2 Cu at 1.95 and 2.56 Å", "O2": "1 C at 1.24 Å", "O3": "1 C at 1.30 Å and 1 Cu at 1.91 Å (C–O–Cu 129°)", "O4": "2 H at 0.99 Å (106° apart) and 1 Cu at 1.95 Å"}, "shortest_distances_of_other_pairs_Å": {"Cu–C": 2.72, "Cu–Cu": 3.88}, "lowest_mixture_of_other_formulas": [{"formula": "C", "share_of_atoms": 0.433}, {"formula": "H2O", "space_group": "R-3", "share_of_atoms": 0.3, "formation_energy_eV_per_atom": -1.067, "structure_is_from": "the Materials Project"}, {"formula": "NH3·H2O", "space_group": "Pbca", "share_of_atoms": 0.233, "formation_energy_eV_per_atom": -0.675}, {"formula": "Cu", "share_of_atoms": 0.033}], "energy_above_that_mixture_meV_per_atom": 192}, "measured": ["Measured at an unlisted temperature: a = 7.043 Å, b = 28.741 Å, c = 5.940 Å and β = 103.06° (Acta Crystallographica C, 2001; COD 2012127). The relaxed volume is 5.8% smaller. In the measured cell, the relaxed fractional coordinates put every atom but H within 0.27 Å of its measured place, and every H within 0.37 Å. A measured place of H is often rough, above all where it was found with X-rays, which hardly see H and put it too near the atom that it is bonded to."], "notes_on_the_results": {"notes": ["DFT reaches this structure both by itself and after a learned potential has taken the relaxation's first steps. No distortion of lower symmetry was looked for, except any that an order of spins or orbitals brings, so the crystal may be unstable against one.", "The lowest orders that were compared lie within 1 meV per magnetic atom of each other, so in this method the crystal would order only below about 10 K, if at all, unless other pairs of spins couple more strongly.", "Its volume ends 6% smaller than in the measured structure from which it began. The calculation leaves out thermal and zero-point expansion.", "Through its 1 N and 4 O, Cu shares corners with 2 Cu (Cu–O–Cu 118°). That count leaves out C.", "The strongest bonds, judged by their lengths, form separate CuC₁₃O₄NH₁₁ groups, and the shortest contact between those is H–O at 1.66 Å. Between atoms other than H it is Cu–O at 2.56 Å.", "The magnetic order is undecided, since the lowest states are too close to rank with confidence.", "The band gap runs from the top of the valence bands at Γ in the majority spin to the bottom of the conduction bands at the zone-boundary point k = (0.5, 0.5, 0) in the other. The least direct gap within one spin lies at Γ. Here k is in the reciprocal axes of the conventional cell."]}, "run_times": {"relaxation_and_ground_state": ["The learned potential PET-MAD, first guess at the structure, which DFT may not use (60 atoms): 26 s on 4 vCPUs (Intel Xeon).", "r²SCAN+rVV10 single point, 14 runs: from 10 s (60 atoms, 12 k-points, light settings) to 34 s (120 atoms, 10 k-points, spin-polarised, light settings) on 16 vCPUs, summing to 5.3 min.", "r²SCAN+rVV10 relaxation, 5 runs (spin-polarised): from 45 s (60 atoms, 12 k-points, 11 steps) to 2.1 min (120 atoms, 40 k-points, 2 steps) on 16 vCPUs (AMD EPYC), summing to 6.0 min.", "r²SCAN+rVV10 single point with band energies, 2 runs (60 atoms, 80 k-points, spin-polarised): 56 s (bands at 15 k-points) and 66 s (bands at 52 k-points) on 16 vCPUs (AMD EPYC).", "Together these used 3.6 vCPU-hours."]}}